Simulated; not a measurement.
{"formula": "Li2CaSi", "space_group": "Pmmn", "property": "optical response and colour of a metal", "method": {"name": "r²SCAN", "program": "dft", "known_error": "In our tests on 21 metals, its reflectance near 633 nm missed the measured one by 4 percentage points in the median, but by 19 to 28 in copper, TiN and AuAl₂, and in an earlier test by 38 in VN."}, "notes": ["The spectrum is that of independent particles, without local fields or spin–orbit coupling. The free electrons' damping isn't calculated, but taken as 0.1 eV. The transitions between bands are smeared by 0.1 eV, and their lifetimes, which would smooth peaks and dips, are left out.", "A reflectance is a flat surface's at normal incidence, and the colour is that of its mirror reflection in daylight. They and ε are means over polarisations. The film is free-standing and has that mean ε, and the sunlight is AM1.5G. The sphere is far smaller than the wavelength, and a value for a range is a mean over photon energy. The dip is the lowest clear local minimum from 390 to 750 nm, and its place is only rough."], "caution": "Some of these results are doubtful; see the notes after them.", "structure": {"origin_choice": 2, "cell": {"a": 4.579, "b": 5.75, "c": 6.31}, "sites": [["Li", "4e", 0.25, 0.0264, 0.0994], ["Ca", "2a", 0.25, 0.25, 0.5684], ["Si", "2b", 0.25, 0.75, 0.7608]], "relaxed_in": "r²SCAN", "starting_structure": "a calculated one from the Open Quantum Materials Database"}, "values": {"unscreened_plasma_energy_of_free_electrons_eV": null, "polarisation_of_plasmon_and_onset": "none, as they are those of the mean ε", "lowest_plasmon_eV": null, "interband_onset_eV": 0.92, "reflectance_percent": {"450 nm": 46, "550 nm": 49, "633 nm": 47, "650 nm": 48}, "permittivity_at_633_nm": {"ε1": 10, "ε2": 20}, "dip_in_reflectance": {"wavelength_nm": 420, "reflectance_percent": 45}, "interband_ε2": {"0.5 eV": 0.3, "0.75 eV": 0.63, "1 eV": 1.2, "1.25 eV": 2.2, "1.5 eV": 9.1, "2 eV": 19, "3 eV": 12, "5 eV": 4.2}, "colour_CIELAB": {"L*": 75, "a*": -4, "b*": 1, "C*": 4}, "sunlight_absorbed_by_an_opaque_piece_percent": 57, "daylight_through_a_10_nm_film_percent": 24, "width_of_hyperbolic_range_eV": 0.03, "absorption_of_a_small_sphere_in_water_um2_per_um3": {"400 to 700 nm": 14, "700 to 1350 nm": 1.6}, "mean_interband_ε2_from_800_to_2500_nm": 2.4}, "ground_state": {"method": "r²SCAN", "program": "dft", "energy_above_hull_meV_per_atom": 0, "magnetic_order": "none"}, "notes_on_the_results": {"notes": ["In this method it is a semimetal, whose few free carriers depend on how the Fermi level is smeared. Their plasma energy comes out about 1.4 eV (1.6 along a, 1.4 along b and 1.1 along c), which is too rough to count as a value, and the plasmon gets none either.", "Up to 8 eV, the mean ε₂ of the transitions between bands has a local peak of 21 at 1.9 eV. It first reaches 1 at 0.92 eV.", "At 633 nm, by axis, ε is 9.9 + 12i along a, 12 + 15i along b and 9.1 + 33i along c. Depending on the polarisation, it reflects 40% along a, 44% along b and 58% along c, a contrast of 18 points.", "The absorption of a small sphere of it in water has no strong, clear peak between 0.5 and 5 eV, but rises to 89 μm² per μm³ by 5 eV. The sphere's plasmon needs ε₁ near −3.5 and a small ε₂.", "From 2.20 eV to 3.50 eV, ε₁ is negative for one polarisation and positive for another, and that is the widest of several such stretches. But to count as hyperbolic it has to be larger in size than ε₂ in both, and no such range is 0.05 eV wide. Within that stretch it comes nearest at 3.03 eV, where ε is 6.4 + 14i along a, 2.1 + 11i along b and −4.8 + 11i along c.", "The remaining notes are on the crystal's structure and ground state.", "Only estimates put some other structures of this formula higher, so one may still be lower. They rest partly on a stored DFT result in the DFT code's r²SCAN+rVV10, shifted by a fit to the scale of the DFT code's r²SCAN, and partly on a structure that a learned potential relaxed, and DFT didn't."]}, "run_times": {"this_property": ["r²SCAN single point with independent-particle optics (8 atoms, 350 k-points, 175-point k-mesh for the optics, 79 bands, k·p interpolation between the k-points): 64 s on 4 vCPUs (Intel Xeon)."]}}